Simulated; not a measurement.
{"formula": "CaMg(CO3)2", "space_group": "R-3", "property": "a first look at the mean thermal expansion and, from orthorhombic up, each axis's", "method": {"name": "quasi-harmonic phonons in a learned potential, starting from the crystal as relaxed in r²SCAN", "program": "the learned potential PET-OMAD", "settings": {"potential": "PET-OMAD"}, "run_in": "PET-OMAD", "by_quantity": ["bulk modulus: PET-OMAD, Reuss's bound at 300 K, on a structure that the potential relaxed and DFT didn't", "Grüneisen parameter: PET-OMAD, quasi-harmonic to first order, on a structure that the potential relaxed and DFT didn't, at 300 K", "heat capacity: PET-OMAD, quasi-harmonic to first order, at constant pressure, on a structure that the potential relaxed and DFT didn't, at 300 K", "linear thermal expansion: PET-OMAD, quasi-harmonic to first order, on a structure that the potential relaxed and DFT didn't, at 300 K; a mean over directions"], "in_general": "The potential, not DFT, relaxes the crystal, whose phonons are calculated with it pulled and pushed. Grüneisen's relation gives the expansion, at the volume of 0 K. A potential's phonons can change erratically with strain. Which axis expands most is often wrong. The potential gives the forces and stresses. Our own scripts relax the crystal and take its compliance and force constants by finite differences, phonopy interpolates those, and the scripts sum over the modes.", "caveats": ["In our test PET-OMAD ranked the axes rightly for only 11 of 22 crystals. It leaves out electrons, spins, defects, melting and other changes of phase, and any anharmonicity beyond the modes' shift with strain.", "This first-order formula was chosen here over the full quasi-harmonic one because it matched measured expansions better, and this crystal may have been among those compared."]}, "caution": "Some of these results are doubtful; see the notes after them.", "structure": {"cell": {"a": 4.81, "c": 15.938}, "sites": [["Ca", "3a", 0, 0, 0], ["Mg", "3b", 0, 0, 0.5], ["C", "6c", 0, 0, 0.2427], ["O", "18f", 0.0344, 0.2827, 0.2437]], "relaxed_in": "r²SCAN", "starting_structure": "a measured one from the Crystallography Open Database"}, "values": {"mean_linear_thermal_expansion_at_300_K_by_a_learned_potential_in_10⁻⁶/K": 10.4, "mean_linear_thermal_expansion_from_300_to_1000_K_by_a_learned_potential_in_10⁻⁶/K": null, "mean_Grüneisen_parameter_at_300_K_by_a_learned_potential": 1.11, "thermal_pressure_coefficient_at_300_K_by_a_learned_potential_in_MPa/K": 2.72, "Reuss_bulk_modulus_at_300_K_by_a_learned_potential_in_GPa": "87.0 (and 87.9 at 0 K without vibrations)", "heat_capacity_at_constant_pressure_at_300_K_by_a_learned_potential_in_J/(K·mol_of_atoms)": 15.9, "thermal_expansion_along_a_at_300_K_by_a_learned_potential_in_10⁻⁶/K": 2.6, "thermal_expansion_along_b_at_300_K_by_a_learned_potential_in_10⁻⁶/K": 2.6, "thermal_expansion_along_c_at_300_K_by_a_learned_potential_in_10⁻⁶/K": 26.1}, "notes_on_the_results": {"notes": ["Thermal expansion, quasi-harmonic to first order, in the learned potential PET-OMAD, which learned PBEsol. The potential itself relaxed the crystal, to 10.63 Å³ per atom, and every value here is for that structure, which DFT didn't relax. The phonons are on a dense mesh, with the crystal pulled and pushed a little. The axes are those of its cell in R-3, with a = 4.82 and c = 15.88 Å. The values along them are very unsure: the length of our pulls alone can part two equivalent directions by 10 × 10⁻⁶/K, as it did when hcp Zr was treated as orthorhombic. In our test PET-OMAD ranked the axes rightly for only 11 of 22 crystals. It leaves out electrons, spins, defects, melting and other changes of phase, and any anharmonicity beyond the modes' shift with strain.", "At 300 K the mean linear coefficient is 10.4 × 10⁻⁶/K: 2.6 across c and 26.1 along c. The mean coefficient is 3.9 at 100 K, 8.6 at 200 K, 11.3 at 400 K, 11.8 at 500 K and 12.4 at 700 K. By 1000 K its length along an axis has changed by over 1.7%, beyond which this first-order theory isn't trusted. At face value, and if the crystal stays solid, it gives an average of 12.1 from 300 to 1000 K, which isn't counted as a result. The modes and the stiffness are kept as at 0 K, so a real crystal's coefficient usually rises further when hot.", "At 300 K the coefficient is the mean Grüneisen parameter, 1.11, times the heat capacity, 2.44 J/(K cm³), over three times the bulk modulus, 87.2 GPa by Reuss's bound, all at the volume that zero-point motion gives at 0 K. The first two multiply to the thermal pressure coefficient, by which the pressure rises at fixed volume: 2.72 MPa/K.", "The lowest third of the modes, at 163 cm⁻¹ on average and with 64% of their kinetic energy on O, have a Grüneisen parameter of 0.78, and add 3.6 × 10⁻⁶/K to the mean coefficient. For the middle third (386 cm⁻¹, 62% on O) those are 1.77 and 6.5, and for the highest (1097 cm⁻¹, 54% on O) 0.22 and 0.2.", "If the cell were held, the thermal pressure would grow by 2.20 across c and 3.06 along c, in MPa/K. The compliances that turn that into strain, at the volume of 0 K, are S₁₁ + S₁₂ = 5.12, S₁₃ = −2.85 and S₃₃ = 12.6 per TPa.", "Zero-point motion changes the static crystal's volume by +1.08%, and warming to 300 K by a further +0.52%. That takes the bulk modulus from the static crystal's 87.9 GPa to 87.0. The heat capacity at 300 K is 15.8 J/(K·mol of atoms) at constant volume, and 15.9 at constant pressure."], "on_the_method": {"caveats": ["The phonons are on a dense mesh, with the crystal pulled and pushed a little. The axes are those of its cell in R-3, with a = 4.82 and c = 15.88 Å. The values along them are very unsure: the length of our pulls alone can part two equivalent directions by 10 × 10⁻⁶/K, as it did when hcp Zr was treated as orthorhombic."]}}, "run_times": {"this_calculation": ["The learned potential PET-OMAD, relaxation (10 atoms): 9 s on 4 vCPUs (Intel Xeon).", "The learned potential PET-OMAD, relaxation, and quasi-harmonic phonons in supercells (10-atom unit cell): 44 s on 4 vCPUs (Intel Xeon).", "Together these used 3.5 vCPU-minutes."]}}